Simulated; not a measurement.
{"formula": "Sr2CoIn3", "space_group": "P6_3/mmc", "property": "altermagnetism and spin splitting", "method": {"name": "r²SCAN", "program": "dft", "known_error": "Its classing of a given order agreed with a second analysis for all 137 antiferromagnets in our tests, so it is as sure as the calculated order and structure."}, "notes": ["The remaining notes are on the crystal's structure and ground state.", "r²SCAN puts the magnetic metals Cr, Fe and Co too low in energy beside many of their compounds, so one that has been made can seem unstable, most of all where that element is among its competing phases.", "r²SCAN can give a metal moments that are too large, or that the real one lacks, and can choose the wrong order."], "structure": {"cell": {"a": 6.262, "c": 9.276}, "sites": [["Sr", "4f", "1/3", "2/3", 0.0572], ["Co", "2a", 0, 0, 0], ["In", "6h", 0.8394, 0.6788, 0.25]], "relaxed_in": "r²SCAN", "starting_structure": "a guess, made by putting other elements into a known structure and scaling its cell"}, "values": {"is_altermagnet": false, "largest_spin_moment_within_a_sphere_μB": 1.97, "best_other_order_less_best_altermagnet_meV_per_magnetic_atom": -9.0}, "ground_state": {"method": "r²SCAN", "program": "dft", "energy_above_hull_meV_per_atom": 213, "magnetic_order": "antiferromagnetic"}, "notes_on_the_results": {"notes": ["In the calculated order, spins are opposed in all of the Co–Co pairs at 4.64 Å and in 2/3 at 6.26 Å. The real crystal's pattern can be another.", "It isn't an altermagnet, since a translation takes one spin's atoms to the other's, which makes the two spins' bands the same at every k-point. Of the orders that were searched, the best altermagnet lies 9 meV per Co higher. That compares the best order of each sort on the structure and k-points of the search's rougher runs, and so leaves out what each gains by relaxing."]}}